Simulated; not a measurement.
{"formula": "Y2Ni2O7", "space_group": "Fd-3m", "property": "surface energy and band edges", "of": {"face": "(1 1 1)", "terminations": ["3 O, with O at 0.26 Å beneath it as cut", "3 O, with YNi3 at 0.44 Å beneath it as cut"]}, "method": {"name": "r²SCAN+U (U = 2.4 eV on Ni) on a slab", "program": "dft"}, "notes": ["The cut breaks 9.6 Y–O (2.12 to 2.42 Å) and 7.2 Ni–O (1.90 Å) bonds per nm², for the two new faces together.", "The slab's two sides differ, so its energy and stress are their means, and any pair of numbers is in the order of the terminations.", "With a U, the d or f electrons at a face may have several states, and no other was sought.", "The slab is bare and stoichiometric. A learned potential (PET-OMat) chose its cut.", "The remaining notes are on the crystal's structure and ground state.", "In a compound of low-spin Fe, Co or Ni without moments, the gap in r²SCAN+U can be too wide as well as too narrow."], "caution": "Some of these results are doubtful; see the notes after them.", "structure": {"origin_choice": 2, "cell": {"a": 9.81}, "sites": [["Y", "16c", 0, 0, 0], ["Ni", "16d", 0.5, 0.5, 0.5], ["O", "8a", 0.125, 0.125, 0.125], ["O", "48f", 0.4217, 0.125, 0.125]], "relaxed_in": "r²SCAN+U (U = 2.4 eV on Ni)", "starting_structure": "a calculated one from the Alexandria database", "slab": {"atoms": 66, "thickness_A": 17.0, "surface_cell": {"a": 6.94, "b": 6.94, "gamma": 120.0}}}, "values": {"mean_surface_energy_J_per_m2": null, "ionisation_energy_eV": null, "electron_affinity_eV": null}, "ground_state": {"method": "r²SCAN+U", "program": "dft", "energy_above_hull_meV_per_atom": 66, "magnetic_order": "none"}, "notes_on_the_results": {"notes": ["As cut, the slab has an electric field inside, from a polar cut or from charge that passes between its sides, and it wasn't relaxed. Another termination of this face needn't have one. Such a field tilts a slab's levels, and makes its energy depend on its thickness. So its figures are unreliable, and none is given as a value."], "on_the_method": {"known_error": "None applies, since it gives no value."}}, "run_times": {"this_property": ["The learned potential PET-OMat, first guess at the structure, which DFT may not use (22 atoms): 14 s on 4 vCPUs (Intel Xeon).", "The learned potential PET-OMat, screening and relaxations of candidate slabs, 5 runs: from 75 s (at most 128 atoms, 1 face) to 7.7 min (at most 200 atoms, 2 faces) on 16 vCPUs (AMD EPYC), summing to 20 min.", "r²SCAN+U single point, 15 runs: from 21 s (66 atoms, 9 k-points, cell with vacuum) to 14 min (132 atoms, 40 k-points, cell with vacuum) on 16 vCPUs, summing to 83 min.", "r²SCAN+U single point, 3 runs (22 atoms): from 23 s (150 k-points) to 44 s (180 k-points) on 4 vCPUs (AMD EPYC), summing to 1.7 min.", "r²SCAN+U single point, 2 runs: 39 s (22 atoms, 768 k-points) and 5.3 min (110 atoms, 32 k-points, cell with vacuum) on 16 vCPUs (AMD EPYC).", "r²SCAN+U single point, 2 runs: 7 s (66 atoms, 48 k-points, cell with vacuum) and 7 s (22 atoms, 928 k-points) on one H100 GPU.", "r²SCAN+U single point, 2 runs (22 atoms): 4.5 min (912 k-points) and 4.9 min (1,408 k-points) on 4 vCPUs (Intel Xeon).", "r²SCAN+U relaxation in a fixed cell, 3 runs (cell with vacuum): from 2.2 min (66 atoms, 12 k-points, 9 steps) to 15 min (110 atoms, 18 k-points, 4 steps) on 16 vCPUs, summing to 21 min.", "r²SCAN+U relaxation in a fixed cell (66 atoms, 24 k-points, cell with vacuum, 7 steps): 9 s on one H100 GPU.", "r²SCAN+U relaxation in a fixed cell, 2 runs (cell with vacuum): 4.6 min (110 atoms, 24 k-points, 8 steps) and 15 min (176 atoms, 18 k-points, 6 steps) on 16 vCPUs (AMD EPYC).", "r²SCAN+U single point with band energies (110 atoms, 48 k-points, bands at 14 k-points, cell with vacuum): 4.1 min on 16 vCPUs (AMD EPYC).", "r²SCAN+U single point with band energies, 2 runs (22 atoms, bands at 1 k-point): 8 s (4×4×4 k-mesh) and 8 s (5×5×5 k-mesh) on 4 vCPUs (AMD EPYC).", "HSE06 single point (22 atoms, 4×4×4 k-mesh): 20 s on 16 vCPUs (AMD EPYC).", "HSE06 single point (66 atoms, 9 k-points, cell with vacuum): 3.9 min on 16 vCPUs (AMD EPYC).", "HSE06 single point (110 atoms, 9 k-points, cell with vacuum): 9.3 min on 32 vCPUs (AMD EPYC).", "Together these used 48 vCPU-hours and 22 s of an H100.", "These runs were for 6 cuts of its faces together."]}}